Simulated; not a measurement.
{"material": "amorphous AlBO₃ on InAs", "family": "amorphous insulators on silicon, germanium and other cubic channels", "design": {"channel": "InAs", "host": "B", "guest": "Al", "share": 0.5, "nitrogen": 0}, "what": "band alignment of amorphous AlBO₃ and InAs(001), as the mean of 10 stacks", "method": "A stack is periodic, with two abrupt interfaces on InAs(001), and has no native oxide, interlayer, hydrogen or fixed charge. Both of the channel's faces end in In. The insulator has just enough extra anions to take the electrons of the faces' cut bonds. The insulator was melted and quenched between the faces by the learned potential PET-MAD, with every mass set to 25 u, under restraints that keep the channel whole, its back bonds free of anions, the anions apart and the film unpolarised. Then r²SCAN relaxed it for up to about eight steps at one k-point, with the channel's inner planes held, and lined up the two sides by the potentials at their atoms. The insulator's edges are medians over 6 cells of the glass alone, which PET-MAD quenched and r²SCAN relaxed. They are from PBE0 with 1/ε∞ of exact exchange, in one snapshot of PET-MAD's zero-point and 300 K vibrations. The channel's edges are HSE06's at r²SCAN's lattice, with the valence edge raised as spin–orbit coupling raises r²SCAN's. The code is our DFT code, but for the channel's lattice and spin–orbit shift and the glass's ε∞, which are VASP's. The optical permittivity is from r²SCAN in VASP.", "check_against_measurements": {"summary": "This method failed its check, against internal photoemission from one group on 12 channels and photoemission from seven groups on silicon. Between channels, a change in the insulator's conduction edge over the channel's valence edge was 0.68 eV off (root mean square), where 0.5 was allowed and predicting no change gives 0.70. A change of insulator was 0.69 eV off for electrons, against 0.64, and 0.87 for holes, against 0.92. Without silica, both were about twice as far off as predicting no change. Against internal photoemission, the conduction edges of insulators other than silica lay 0.5 eV too low on silicon, on average, and 0.5 eV too high on germanium. Barriers for holes were 0.7 eV too high on average, and Al₂O₃'s and HfO₂'s on silicon 0.9 to 2.3 eV too high. Nine of the alloy channels weren't compared, SiGe among them. The channel's gap, which the barrier for electrons subtracts, is unchecked, as are the density, the permittivity and the bonds.", "properties": {}}, "caveats": ["The potential feels no long-range field, and it sets where the ions near the interface end up, and so the interface's dipole. Melting eight pairs again in r²SCAN moved their mean barriers by up to 0.7 eV, and the standard errors leave that out.", "A stack has a gap if r²SCAN gives it over 0.3 eV at its one k-point. The others are averaged in, and the mean is unsound if they are the majority.", "By our own rule, a cell is partly crystallised if its cations' strongest Bragg peak is over half a perfect crystal's. Glassy ones have 0.15 to 0.4 of it, and some lie between.", "The hybrid's gaps of these glasses can miss those of real films by about 2 eV either way. Silica's is 9.9 eV against a measured 8.9 (Afanas'ev and Stesmans, 2000)."], "against_photoemission": "This very pair wasn't compared. In the check's Al₂O₃ on InAs, the insulator's conduction edge over the channel's valence edge is 0.26 eV above one group's measured value, and the barrier for holes is 0.80 eV above what follows from that group's gap of the insulator. This design may miss by another amount.", "percent_of_stacks_with_a_gap": 100.0, "channel_gap_ev": 0.236, "values": {"electron_barrier_ev": 4.861, "hole_barrier_ev": 3.383, "insulator_gap_ev": 8.48, "density_g_cm3": 2.265, "optical_permittivity": 2.307}, "standard_errors_of_sampling": {"electron_barrier_ev": 0.172, "hole_barrier_ev": 0.17, "insulator_gap_ev": 0.072, "density_g_cm3": 0.03, "optical_permittivity": 0.025}, "standard_deviation_between_stacks_ev": 0.51, "with_the_glass_edges_from": {"r2scan": {"electron_barrier_ev": 3.811, "hole_barrier_ev": 1.078}, "hse06": {"electron_barrier_ev": 4.073, "hole_barrier_ev": 1.94}, "dielectric_dependent_pbe0_at_rest": {"electron_barrier_ev": 4.999, "hole_barrier_ev": 3.573}}, "partly_crystallised_but_counted_with_the_rest": {"stacks": "0 of 10", "cells_of_the_glass": "0 of 6"}, "definitions": "The barrier for holes is the channel's valence edge less the insulator's, and that for electrons is the insulator's conduction edge less the channel's. By our own rule, the glass's valence edge passes over one filled level for every 20 anions, which in oxides usually puts it 0.2 to 0.7 eV under the highest, and with nitrogen can put it further. Its conduction edge passes over up to as many empty levels that are spread over fewer than ten atoms.", "run_times": ["r²SCAN and HSE06 on the channel's crystal in our DFT code (8 atoms): 52 s on 16 vCPUs (AMD EPYC).", "melt, quench and vibrations of the glass with PET-MAD, 6 runs (130 atoms): 977 to 2,703 s each on 4 vCPUs (AMD EPYC, Intel Xeon).", "r²SCAN relaxation of the glass in our DFT code, 6 runs (130 atoms): 220 to 573 s each on 16 vCPUs (AMD EPYC, Intel Xeon).", "levels of the glass in our DFT code, once with HSE06 and twice with dielectric-dependent PBE0, 6 runs (130 atoms): 246 to 554 s each on 16 vCPUs (AMD EPYC, Intel Xeon).", "melt and quench of the insulator on the channel with PET-MAD, 10 runs (290 atoms): 828 to 1,614 s each on 16 vCPUs (AMD EPYC, Intel Xeon).", "r²SCAN relaxation of the stack in our DFT code, 10 runs (290 atoms): 211 to 567 s each on 16 vCPUs (AMD EPYC, Intel Xeon)."]}